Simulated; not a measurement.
{"formula": "Li2MnSiO4(CO3)", "space_group": "P2_1/m", "property": "magnetic ground state among collinear orders", "method": {"name": "r²SCAN+U (U = 1.7 eV on Mn)", "program": "dft", "known_error": "On oxides and halides with a U in our tests, it told rightly whether a magnet has a net moment or is an antiferromagnet in 158 of 184, missed measured ordered moments by 0.3 μB on average, and gave an order to 10 of 11 that really have none. Its competing phases and elements may have used any of our builds. Put on one zero, their energies agreed within 0.13 meV per atom in nine of ten, but about one magnetic run in fifty ended in another state."}, "notes": ["The moments are spins alone, and a site's is that within a sphere whose radius is about 0.4 of its atom's shortest bond.", "A label such as O1 counts that element's sites, in the structure's order.", "In our tests on oxides, the gap in r²SCAN with a U missed measured ones by 0.5 eV on average, and was about as often too wide as too narrow."], "caution": "Some of these results are doubtful; see the notes after them.", "structure": {"cell": {"a": 4.969, "b": 6.242, "c": 8.229, "beta": 94.07}, "sites": [["Li", "4f", 0.227, 0.0077, 0.2572], ["Mn", "2e", 0.1964, 0.25, 0.8356], ["Si", "2e", 0.7174, 0.25, 0.077], ["C", "2e", 0.2735, 0.25, 0.5517], ["O", "2e", 0.0362, 0.25, 0.6083], ["O", "2e", 0.3152, 0.25, 0.4047], ["O", "2e", 0.3878, 0.25, 0.0416], ["O", "2e", 0.4666, 0.25, 0.669], ["O", "2e", 0.8433, 0.25, 0.8992], ["O", "4f", 0.1773, 0.5457, 0.8166]], "relaxed_in": "r²SCAN+U (U = 1.7 eV on Mn)", "starting_structure": "a calculated one from the Alexandria database"}, "values": {"magnetic_order": "antiferromagnetic", "kind_of_order_is_decided_in_this_method": true, "net_moment_μB_per_formula_unit": 0.0, "site_moments_μB": {"Mn": [2.61, -2.61], "O1": [0.04, -0.04], "O4": [0.03, -0.03]}, "list_of_orders": [{"order": "the ground state's order (spins opposed in half of the Mn–Mn pairs at 4.65 Å, all at 4.97 Å, half at 5.00 Å and half at 6.52 Å)", "energy_meV_per_magnetic_atom": -4.4}, {"order": "spins opposed in half of the Mn–Mn pairs at 4.65 Å, none at 4.97 Å, half at 5.00 Å and half at 6.52 Å", "energy_meV_per_magnetic_atom": -3.5}, {"order": "spins opposed in all of the Mn–Mn pairs at 4.65 Å, all at 4.97 Å, none at 5.00 Å and all at 6.52 Å", "energy_meV_per_magnetic_atom": -3.2}, {"order": "spins opposed in all of the Mn–Mn pairs at 4.65 Å, all at 4.97 Å, none at 5.00 Å and none at 6.52 Å", "energy_meV_per_magnetic_atom": -3.1}, {"order": "parallel spins", "energy_meV_per_magnetic_atom": 0}]}, "ground_state": {"method": "r²SCAN+U", "program": "dft", "energy_above_hull_meV_per_atom": 73}, "notes_on_the_results": {"notes": ["By their coarse meshes of k-points, the list's energies can be several meV off.", "Spins are opposed in half of the Mn–Mn pairs at 4.65 Å and in all at 4.97 Å. The spins form alternating (110) layers, 3.9 Å apart.", "This is the lowest state found from 11 collinear starts. The list's distances and energies, per Mn, are from rougher runs with fewer k-points, on the structure relaxed from parallel spins. With the full k-points, and relaxed only where that promised a gain, this state lies 4.3 meV per Mn below parallel spins. Relaxing this order promised next to no gain, so its structure is the one to which the parallel start relaxed. The list leaves out further states, from −2.3 up."]}}